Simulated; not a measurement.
{"formula": "Y2Au3Sn2", "space_group": "R-3m", "property": "optical response and colour of a metal", "method": {"name": "r²SCAN", "program": "dft", "known_error": "In our tests on 21 metals, its reflectance near 633 nm missed the measured one by 4 percentage points in the median, but by 19 to 28 in copper, TiN and AuAl₂, and in an earlier test by 38 in VN."}, "notes": ["The spectrum is that of independent particles, without local fields or spin–orbit coupling. The free electrons' damping isn't calculated, but taken as 0.1 eV. The transitions between bands are smeared by 0.1 eV, and their lifetimes, which would smooth peaks and dips, are left out.", "A reflectance is a flat surface's at normal incidence, and the colour is that of its mirror reflection in daylight. They and ε are means over polarisations. The film is free-standing and has that mean ε, and the sunlight is AM1.5G. The sphere is far smaller than the wavelength, and a value for a range is a mean over photon energy.", "r²SCAN puts the filled d bands of Au too high, so any transitions from them begin too low, in a true metal by some tenths of an eV.", "The lowest plasmon is taken as the first energy at which ε₁ rises through zero with an ε₂ under 2, or under 5 if that zero is sharp. The strongest peak of energy loss can lie far higher. Over 8 eV ε₁ often grazes zero, so the plasmon can be many eV wide, and another zero could have counted. Its energy hasn't been tested against measurement."], "values": {"unscreened_plasma_energy_of_free_electrons_eV": 3.43, "least_unscreened_plasma_energy_over_polarisations_eV": 2.69, "polarisation_of_plasmon_and_onset": "across c", "lowest_plasmon_eV": 12.74, "interband_onset_eV": null, "reflectance_percent": {"450 nm": 56, "550 nm": 59, "633 nm": 60, "650 nm": 59}, "permittivity_at_633_nm": {"ε1": -3.1, "ε2": 25}, "interband_ε2": {"0.5 eV": 70, "0.75 eV": 40, "1 eV": 37, "1.25 eV": 32, "1.5 eV": 28, "2 eV": 25, "3 eV": 12, "5 eV": 6.9}, "plasmonic_quality_−ε1/ε2_at_633_nm": 0.12, "colour_CIELAB": {"L*": 81, "a*": 0, "b*": 3, "C*": 3}, "sunlight_absorbed_by_an_opaque_piece_percent": 40, "daylight_through_a_10_nm_film_percent": 21, "width_of_hyperbolic_range_eV": 0.0, "absorption_of_a_small_sphere_in_water_um2_per_um3": {"400 to 700 nm": 16, "700 to 1350 nm": 4.7}, "mean_interband_ε2_from_800_to_2500_nm": 39}, "structure": {"cell": {"a": 4.793, "c": 47.289}, "sites": [["Y", "3a", 0, 0, 0], ["Y", "3b", 0, 0, 0.5], ["Y", "6c", 0, 0, 0.0795], ["Au", "6c", 0, 0, 0.1442], ["Au", "6c", 0, 0, 0.3007], ["Au", "6c", 0, 0, 0.4331], ["Sn", "6c", 0, 0, 0.2106], ["Sn", "6c", 0, 0, 0.3724]], "relaxed_in": "r²SCAN", "starting_structure": "a calculated one, made by putting other elements into a structure from the Materials Project or the Crystallography Open Database and relaxing it with the learned potential PET-OMat"}, "ground_state": {"method": "r²SCAN", "program": "dft", "energy_above_hull_meV_per_atom": 65, "magnetic_order": "none"}, "notes_on_the_results": {"notes": ["The free electrons' plasma energy is 3.43 eV (3.7 across c and 2.7 along c). The plasmon is given for light polarised across c, where the crystal conducts best. That polarisation's ε₁ first rises through zero at 1.16 eV, but with an ε₂ of 33 that is too damped to count as a plasmon. The lowest zero that is sharp, or has little loss, is the plasmon at 12.74 eV.", "For light polarised across c, the ε₂ of the transitions between bands is already over 1 at 0.3 eV, the lowest energy that is looked at, so no onset is given. A clear window, in which it stays under 1 just above the plasmon, is looked for only where the plasmon lies under 5 eV.", "At 633 nm, depending on the polarisation, it reflects 59% across c and 62% along c, a contrast of 3 points.", "The absorption of a small sphere of it in water has no strong, clear peak between 0.5 and 5 eV, but rises to 73 μm² per μm³ by 5 eV. The sphere's plasmon needs ε₁ near −3.5 and a small ε₂.", "From 1.25 eV to 1.48 eV, ε₁ is negative for one polarisation and positive for another, and that is the widest of several such stretches. But to count as hyperbolic it has to be larger in size than ε₂ in both, and no such range is 0.05 eV wide. Within that stretch it comes nearest at 1.40 eV, where ε is −1.9 + 30i across c and 2.2 + 34i along c."]}, "run_times": {"this_property": ["r²SCAN single point with independent-particle optics (14 atoms, 256 k-points, 218 bands, k·p interpolation between the k-points): 2.5 min on 4 vCPUs (Intel Xeon)."]}}